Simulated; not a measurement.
{"formula": "NdCuS2", "space_group": "P2_1/c", "property": "point defect", "of": {"defect": "interstitial S"}, "method": {"name": "HSE06 supercell at one k-point, with the atoms held where r²SCAN left them after a search in PBEsol, and corrected for its size", "program": "VASP 6.6.1, with our DFT code for the band gap and the permittivities, and pydefect 0.10.1 for the correction"}, "notes": ["Charges from +2 to −2 were calculated, in a supercell of 48 atoms whose images lie 9.7 Å apart. There, at one mean-value k-point, away from Γ, VASP relaxed 16 defect structures with PBEsol, and then, with r²SCAN, the best at each charge that the defect held. A relaxation stops, often at its first step in the second functional, once it is predicted to gain under 4 meV more in the first or 8 meV in the second, and that gain is counted. One that runs out of steps may have up to 50 meV left. The size correction (after Kumagai and Oba) uses a static permittivity of 16.0 to 19.3 by axis.", "The remaining notes are on the crystal's structure and ground state.", "Nd is calculated as trivalent, with its 4f electrons held in the core, so their moment and levels are left out. Its PAW file is pslibrary's, regenerated with an added f projector that was set by agreement with VASP.", "r²SCAN puts Cu's and Ag's filled d levels too high, so such a compound's gap is typically 0.6 to 1.1 eV too narrow, and can close."], "caution": "Some of these results are doubtful; see the notes after them.", "values": {"host_band_gap_eV": 2.07, "stable_charges": null, "transition_levels": [{"charges": "0/-2", "above_valence_band_eV": null, "below_conduction_band_eV": null}]}, "structure": {"cell": {"a": 6.522, "b": 7.19, "c": 6.863, "beta": 97.74}, "sites": [["Nd", "4e", 0.191, 0.0514, 0.3013], ["Cu", "4e", 0.4232, 0.6594, 0.4465], ["S", "4e", 0.0861, 0.7256, 0.4983], ["S", "4e", 0.4128, 0.1154, 0.7239]], "relaxed_in": "r²SCAN", "starting_structure": "a measured one from the Crystallography Open Database"}, "ground_state": {"method": "r²SCAN", "program": "our DFT code", "energy_above_hull_meV_per_atom": 0, "magnetic_order_without_4f_moments": "none"}, "notes_on_the_results": {"notes": ["VASP then ran HSE06 on three of the defect's structures and on the perfect cell, with the atoms held. Those are the states that were stable in r²SCAN or might become so, and the hybrid hasn't tested any other charge. The valence-band top is the perfect cell's highest level, moved by r²SCAN's step from its k-point to the true top, and the gap of 2.1 eV is HSE06's by our DFT code. The 4f electrons of Nd are held in the core, so any band edge, level or trapping that they would bring is left out.", "As the Fermi level rises through the gap, the defect's charge seems to go from 0 to −2. (0/−2) isn't settled: at a charge of −1, the search for a trapped hole found only one that has at most a quarter of its orbital on any one atom, and whose depth this method can't give. Such a carrier can still be a small polaron that one atom shares with its neighbours. By r²SCAN or r²SCAN+rVV10, with the self-interaction taken out, most that we examined had over two thirds of their orbital on seven atoms. Whatever that state's energy, the charges 0 and −2 cross 1.79 eV above the valence-band top and 0.27 eV below the conduction-band bottom. The charge of 0 may not be stable at all, since the state at a charge of −1 may lie lower. No positive state was found to be stable in the gap (though the crossing (+1/0) lies only 0.07 eV inside the valence band).", "Counting from the valence-band top, the study from r²SCAN's energies, in the same gap, has (0/−2) unsettled at 1.78 eV.", "At a charge of −2, it has 2 Cu at 2.30 Å and 2 Nd at 2.71 to 2.89 Å, and one Cu atom has moved 2.0 Å away from it. At a charge of 0, it has 1 S at 2.04 Å and 2 Cu at 2.27 to 2.33 Å, and one S atom has moved 0.9 Å away from it.", "Only its likeliest places were calculated, so a lower one may have been missed. At a charge of −2 it has pushed one Cu so far that it may have taken that atom's site, and left that atom as the interstitial. The two may then cost less apart. Only the nearest neighbours are listed, so longer bonds may be left out.", "The remaining notes are on the crystal's structure and ground state.", "Learned potentials relaxed some other structures of this formula and put them higher, and DFT didn't calculate them, so one may still be lower."], "on_the_method": {"known_error": "This sort of defect wasn't checked systematically, but donors' levels deeper than 0.1 eV were 0.3 eV from measured ones on average, and anion vacancies' 0.5 eV."}}, "run_times": {"this_property": ["Our DFT code, r²SCAN single point (16 atoms, 36 k-points): 8 s on 4 vCPUs (AMD EPYC 9R45).", "Our DFT code, HSE06 single point with band energies (16 atoms, 54 k-points, bands at 1 k-point): 3.1 min on 16 vCPUs (AMD EPYC).", "Our DFT code, r²SCAN single point with band energies (16 atoms, 60 k-points, bands at 4 k-points): 22 s on 4 vCPUs (AMD EPYC).", "Our DFT code, r²SCAN DFPT Γ-point phonons, permittivity and Born charges with their ground state (16 atoms, 90 k-points, 384-point k-mesh for the field's response in a reduced basis): 13 min on 16 vCPUs (AMD EPYC).", "pydefect, finite-size charge corrections, 23 runs: 2 to 5 s each on 4 vCPUs, summing to 71 s.", "Its runs, timed or not, include those on the perfect crystal, and the semilocal search for the defect's structures."]}}